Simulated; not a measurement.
{"formula": "Ag2MnSnTe4", "space_group": "I-42m", "property": "lattice thermal conductivity", "of": {"temperature_K": 600}, "method": {"name": "the phonons' Boltzmann equation with three-phonon, four-phonon and isotope scattering but none by spins, and wave-like tunnelling between branches, on forces from r²SCAN+rVV10", "program": "The DFT code, phono3py 4.13 and FourPhonon 1.3, with our own scripts for the force constants", "known_error": "In our tests near 300 K, some in PBEsol, crystals that were too anharmonic for this method or had imaginary modes came out at 0.3 to 4 times the measured value."}, "notes": ["The crystal is taken as perfectly ordered, and any mixing of its elements on one kind of site, as in a solid solution, would usually lower the conductivity, and greatly if their masses differ widely.", "Wavevectors q are in the reciprocal axes of the conventional cell.", "The values leave out spin–orbit coupling.", "The remaining notes are on the crystal's structure and ground state.", "The ground state's band edges weren't searched for again with spin–orbit coupling, so its gap with that may be too wide. The ground state's two gaps alone don't show whether spin–orbit coupling has inverted the bands.", "Without a U, the gap in r²SCAN+rVV10 of a compound with moments on an open d shell can be several times too narrow.", "With spin–orbit coupling a gap in r²SCAN+rVV10 is usually too narrow, unless the bands are inverted, so it needn't be nearer the real one than the gap without.", "r²SCAN+rVV10 can choose the wrong magnetic order, or give one to a crystal that really has none."], "caution": "Some of these results are doubtful; see the notes after them.", "values": {"conductivity_W_per_m_K": null}, "structure": {"cell": {"a": 6.328, "c": 12.926}, "sites": [["Ag", "4d", 0, 0.5, 0.25], ["Mn", "2a", 0, 0, 0], ["Sn", "2b", 0, 0, 0.5], ["Te", "8i", 0.2464, 0.2464, 0.1252]], "relaxed_in": "r²SCAN+rVV10", "starting_structure": "a calculated one from the Materials Project"}, "ground_state": {"method": "r²SCAN+rVV10", "program": "dft", "energy_above_hull_meV_per_atom": 44, "magnetic_order": "antiferromagnetic"}, "notes_on_the_results": {"notes": ["The conductivity isn't settled, since in displacements as large as thermal motion's at 600 K the cubic forces are 33.9% of the harmonic ones, and we trust force constants of the lattice at rest only up to 30%. The fitted force constants give no imaginary phonon.", "Its phonons' widths are on average 12.9% of their frequencies, where we trust this perturbation theory only up to 8%. Without four-phonon scattering, whose calculated rates are unsure once they are so high, the mean width would be 7.2%. The solution itself came to 0.48 W/(m K), as a mean over directions. That and the figures below may be far off, and count as no values. In our tests, crystals that were too anharmonic mostly came out at 0.4 to 0.9 times their measured conductivities, but CuI at 4 times. The force constants were fitted to the forces in 68 randomly displaced supercells, without the long-range forces of Born charges, which couldn't be calculated.", "By direction, the solution came to 0.50 W/(m K) in the plane of a and b, and 0.44 along c.", "The forces are those of the antiferromagnetic state that was calculated, at 0 K. Its spins then have less symmetry than the crystal, so the fit averages the force constants over their domains, and misses the harmonic forces by 0.9%. Heat that the spins carry is left out, and so is their scattering of phonons. That scattering would lower the lattice's part, above all where the spins are disordered. In our test at 300 K, MnF₂, MnO and MnTe, and NiO and Fe₂O₃ with a U, came out at 0.7 to 1.4 times their measured conductivities, but Cr₂O₃ at 3.4 times.", "The heat capacity is 1.27 MJ/(m³ K). In displacements as large as classical thermal motion's, the cubic forces are 34% of the harmonic ones. The strongest bonds set that figure, which says little of a loosely held atom. Over all the modes, most of which carry little heat, the phonons' widths are on average 12.9% of their frequencies, and would be 7.2% without four-phonon scattering. Four-phonon collisions make 46% of the scattering of those that carry the heat.", "Half of the heat is carried by phonons below 21 cm⁻¹, and nine tenths below 72, in a spectrum that reaches 201 and whose widest gap runs from 152 to 174. Half is carried by free paths of over 9.6 nm, in modes that hold 0.71% of the heat capacity. Half is carried by phonons that are faster than 1.4 km/s, and half by those that live longer than 6.5 ps. These medians follow whichever modes still carry the heat, so more scattering can raise them.", "By frequency, in steps of 10 cm⁻¹ from zero, the shares of the heat are 17, 31, 15, 10, 7, 4, 4, 4 and 2%, with 5% above 90. By branch, counted from the lowest at each wavevector, the first 6 carry 24, 26, 14, 3, 5 and 5%, and the other 18 together 23%.", "These are the 8 modes with the largest shares of the heat on this mesh of 1,210 wavevectors, each with its number of equivalent wavevectors, its frequency, speed and lifetime, and their joint share: branch 1 at q = (1/11, 0, 0), ×4, 8 cm⁻¹, 1.6 km/s, 58 ps, 4.2%; branch 2 at q = (1/11, 0, 0), ×4, 8 cm⁻¹, 1.6 km/s, 57 ps, 4.1%; branch 3 at q = (1/11, 0, 0), ×4, 14 cm⁻¹, 2.9 km/s, 17 ps, 4.0%; branch 1 at q = (1/11, 0, 1/5), ×8, 8 cm⁻¹, 1.1 km/s, 67 ps, 3.9%; branch 3 at q = (0, 0, 1/5), ×2, 16 cm⁻¹, 3.1 km/s, 22 ps, 3.1%; branch 2 at q = (1/11, 0, 1/5), ×8, 12 cm⁻¹, 1.5 km/s, 23 ps, 2.6%; branch 2 at q = (1/11, 1/11, 0), ×4, 12 cm⁻¹, 1.7 km/s, 37 ps, 2.5%; branch 3 at q = (1/11, 0, 1/5), ×8, 22 cm⁻¹, 2.9 km/s, 5.3 ps, 2.2%. The modes nearest Γ also stand for the longer waves that the mesh misses, so their shares, and those of the lowest frequencies, depend on the mesh. The four-phonon rates are sampled at random, so the lifetime and share of a mode that is scattered mostly that way can be far off.", "It would be 80% higher without four-phonon scattering, the same with one isotope of each element, and the same by relaxation times, which treat every collision as resisting the flow. Tunnelling between modes gives 29% of it, or 0.14 W/(m K), which is left out of the shares of the heat above. Our own correction for the longest sound waves, which phono3py's mesh samples poorly, gives 10% of the conductivity. In grains of 100 nm, whose walls scatter every phonon, it is 0.42 W/(m K), or 88% as much. That includes 0.14 W/(m K) of tunnelling, which was calculated again with the walls' scattering added to the modes' widths. Of the heat in those grains, tunnelling aside, half is carried below 25 cm⁻¹ and nine tenths below 75, and the lowest three branches carry 56%. With tunnelling, the conductivity within such a grain is 0.44 W/(m K) along a, 0.44 along b and 0.37 along c. Tunnelling isn't calculated again for the mean values without four-phonon scattering and with one isotope of each element, but is held at 0.14 W/(m K).", "By the fitted force constants, the lowest optical mode at Γ is 28 cm⁻¹, moving the atoms mostly perpendicular to c, with 48% of its kinetic energy on Te, 32% on Ag, 10% on Sn and 10% on Mn; and the lowest mode of the waves that double the cell, at q = (1/2, 1/2, 0), is 19 cm⁻¹, moving the atoms mostly perpendicular to c, with 54% of its kinetic energy on Ag and 46% on Te. Under 40 cm⁻¹ the fit can be off by tens of cm⁻¹, and can hide a weak instability. A mode can be low because its atoms are heavy, so these shares needn't show which atom is held most loosely.", "At 600 K its phonons are strongly damped. Heat then also shifts their frequencies, which is left out, and can change the value by a third or more.", "A separate calculation of its harmonic spectrum, by frozen waves, found no imaginary mode at its own wavevectors."]}, "run_times": {"this_property": ["Drawing of randomly displaced supercells: 1 s on 4 vCPUs (Intel Xeon).", "r²SCAN+rVV10 single point, 72 runs (spin-polarised): from 41 s (48 atoms, 2×2×2 k-mesh) to 4.8 min (80 atoms, 2×2×2 k-mesh) on 16 vCPUs, summing to 2.0 h.", "PBEsol+U single point, 4 runs (16 atoms, spin-polarised): from 13 s (12 k-points, light settings) to 24 s (25 k-points) on 4 vCPUs (AMD EPYC), summing to 76 s.", "PBEsol+U single point (16 atoms, 192 k-points, spin-polarised): 48 s on 16 vCPUs (AMD EPYC).", "PBEsol+U search for the lowest filling of the orbitals, 2 runs (16 atoms, 9 k-points, spin-polarised, light settings): 15 to 39 s each on 4 vCPUs (AMD EPYC).", "PBEsol+U relaxation (16 atoms, 100 k-points, spin-polarised, 5 steps): 51 s on 16 vCPUs (AMD EPYC).", "PBEsol+U single point with band energies, 2 runs (16 atoms, 192 k-points, spin-polarised): 51 s (bands at 5 k-points) and 2.0 min (bands at 142 k-points) on 16 vCPUs (AMD EPYC).", "phono3py and FourPhonon, phonon Boltzmann transport with three-phonon scattering and randomly sampled four-phonon processes, after a fit of force constants to given forces (8 atoms, 1,210 three-phonon q-points): 2.3 min on 16 vCPUs (AMD EPYC).", "Together these used 34 vCPU-hours."]}}